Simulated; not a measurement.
{"formula": "DyRhBi", "space_group": "P-62m", "property": "phonon-limited electrical resistivity", "method": {"name": "An attempt at harmonic phonons and their coupling to the electrons by linear response in r²SCAN, without spin–orbit coupling, and then at the Boltzmann equation, whose result our own script scales to the converged plasma energy", "program": "our DFT code", "known_error": "In our tests, several metals that have been made had an imaginary phonon in PBEsol, and of the 48 that didn't, three had one in r²SCAN."}, "notes": ["Our DFT code relaxed the crystal again in r²SCAN, where its volume is the same. Linear response gave its harmonic phonons and their coupling to the electrons, on a mesh that stands for a supercell 12 Å wide. The electrons' smearing of 0.4 eV, with which the phonons were calculated, can hide a weak charge-density wave. For the sums over the Fermi surface, the phonons and their coupling were interpolated onto a much denser mesh.", "The 4f moments of Dy, which would scatter the carriers too, are left out. Spin–orbit coupling is left out, which may matter with Bi.", "The remaining notes are on the crystal's structure and ground state.", "A real form can lie above another if it is made at high pressure or temperature. DFT can also misrank two forms, as r²SCAN puts rutile above anatase, and hcp Co above bcc.", "Dy is calculated as trivalent, with its 4f electrons held in the core, so their moment and levels are left out. Its PAW file is pslibrary's, regenerated with an added f projector that was set by agreement with VASP.", "The ground state's values with spin–orbit coupling are our DFT code's without it, plus the changes that VASP finds in r²SCAN, since our DFT code can't add it with our PAW files that hold 4f electrons in the core."], "caution": "Some of these results are doubtful; see the notes after them.", "values": {"resistivity_300K_microohm_cm": null}, "structure": {"cell": {"a": 7.603, "c": 3.966}, "sites": [["Dy", "3f", 0.3985, 0, 0], ["Rh", "1a", 0, 0, 0], ["Rh", "2d", "1/3", "2/3", 0.5], ["Bi", "3g", 0.733, 0, 0.5]], "relaxed_in": "r²SCAN", "starting_structure": "a calculated one from the Materials Project"}, "ground_state": {"method": "r²SCAN", "program": "our DFT code", "energy_above_hull_meV_per_atom": 20, "magnetic_order_without_4f_moments": "none"}, "notes_on_the_results": {"notes": ["No value is given. In r²SCAN it has an imaginary harmonic phonon, of 2.8i meV at q = (0, 0, 0.5) in the reciprocal axes of the cell that is given. The crystal may distort, or be held by its atoms' own motion, or the functional may be wrong. A mode this small can also come from too few k-points. In that phonon, Rh has 90% of the atoms' mean square displacement and Dy 10%. That displacement is 90% along c and 10% in the plane of a and b. Of the mean square motion between Rh and its nearest neighbours (Dy and Bi), 13% is along the bonds and the rest across them. There were 2 runs, in which the phonons' mesh, the k-points and the Fermi surface's mesh stood for supercells of the following widths. At 12, 36 and 95 Å, some phonons came out imaginary between the calculated wavevectors, and λ was 0.51. At 15, 30 and 106 Å, a calculated phonon was imaginary, at 2.8i meV. The last run that gave numbers is the one at 12, 36 and 95 Å.", "The run's numbers follow all the same. They may be far off.", "By the Boltzmann equation, phonons give a perfect crystal 102 μΩ cm at 300 K, as the inverse of its mean conductivity. It is 123 in the plane of a and b, and 74.9 along c.", "Carriers, in r²SCAN: a plasma energy of 2.25 eV, 0.50 states per eV per atom at the Fermi level, and a root mean square speed of 0.29 × 10⁶ m/s. The plasma energy is a root mean square over directions. It is 1.97 in the plane of a and b, and 2.73 along c.", "Scattering: λ = 0.51, and λ_tr = 0.48 with each collision counted by how much it turns the current. Half of λ_tr comes from phonons under 7.8 meV. The lifetime, by Drude's formula, is 9.51 fs.", "In μΩ cm, the resistivity is 1207 λ_tr over the square of the plasma energy in eV, times 0.99 for how fully 300 K excites the phonons, and times 0.89 for the rest: the current favours the states that scatter least, and the bands change within kT of the Fermi level. With only the temperature and the phonons' excitation changed, as in Ziman's formula, it rises by 0.342% per K at 300 K, and falls to 22.2 μΩ cm at 77 K, where that formula errs high. Half of the resistivity at 77 K comes from phonons under 7.6 meV.", "The mean free path, weighted by the current, is 4.14 nm. A square wire 8 nm wide along c, the best of three directions at right angles, would have 93.5 μΩ cm, if its walls scatter every electron diffusely. Wires in other directions may differ: in our two tests on cubic metals, they gave up to 7% more in NiAl, and about twice as much in ReO₃.", "By Drude's formula, the resistivity is scaled from the plasma energy on the Fermi surface's mesh to the converged one. The mean free path isn't scaled, and its change with the mesh isn't given. With an eighth of the points on the mesh for the Fermi surface, the resistivity comes out 1% higher, and changes by up to 2% along single directions, and the wire's differs by 1%. The full mesh's density of states is within 3% of the converged one. These numbers are from the run at 12, 36 and 95 Å. At q = (0, 0, 0.5) and q = (0.5, 0, 0.5) in the reciprocal axes of the cell that is given, where a distortion would double the primitive cell, the phonons are merely interpolated, so an instability there could be missed. The usual correction of the interpolated phonons, from a finer mesh of k-points, couldn't be had, so they are interpolated plainly, which can put λ a fifth or more off.", "The remaining notes are on the crystal's structure and ground state.", "The crystal lies 20 meV per atom above another structure of this formula, one from our own calculations in space group F-43m."]}, "run_times": {"this_property": ["Our DFT code, r²SCAN single point, 2 runs (9 atoms): 10 s (54 k-points) and 48 s (637 k-points) on 4 vCPUs (Intel Xeon).", "Our DFT code, r²SCAN relaxation (9 atoms, 250 k-points, 2 steps): 22 s on 4 vCPUs (Intel Xeon).", "Our DFT code, r²SCAN DFPT electron–phonon coupling with its ground state, Boltzmann resistivity and Eliashberg equations (9 atoms, 324 k-points, 12-point q-mesh, 6,144-point fine k- and q-mesh): 14 min on 60 vCPUs (Intel Xeon).", "Our DFT code, r²SCAN DFPT electron–phonon coupling with its ground state, Boltzmann resistivity and Eliashberg equations, stopped early after an imaginary phonon (9 atoms, 128 k-points, 16-point q-mesh): 3.0 min on 60 vCPUs (Intel Xeon).", "Together these used 17 vCPU-hours."]}}